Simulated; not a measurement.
{"formula": "CrCo2Ni", "space_group": "R-3m", "property": "orbital make-up of the electronic states", "method": {"name": "r²SCAN, with Löwdin's projections of the states", "program": "our DFT code", "known_error": "In our tests on 61 crystals, our DFT code and VASP agreed within 0.05 eV on a centre and 1 point on a share nine times in ten, but another choice of orbitals often changes a share by 10 to 60% of itself, and typically moves a centre by 0.1 eV, or by 0.3 for an early metal's d and 0.7 for a metal's p."}, "notes": ["Our DFT code projects the states on free atoms' orbitals, made orthogonal by Löwdin's method, and our own script averages over energy, so counts and shares are approximate.", "A shell's centre is the mean energy of the middle 80% of its filled states, over all its element's atoms, and its marks are the means around their 10% and 90% points. Its count includes its share of the bonds, so a formally empty shell has one too.", "Energies are from the Fermi level, and states are counted down to −12 eV, or −17 for Cr 3d. A shell may have gaps between its marks, so its centre is a mean and needn't be a level. Weight in a distant band can pull a mark far out, and the centre too.", "Densities of states are of both spins, and are converged to about 5%, except beside narrow peaks and in dips. Those at the Fermi level are averaged over about 0.1 eV, so beside a steep edge they take in its tail.", "The rest of the states lies in shells that aren't named, such as most elements' outer s, or in no orbital, as between the atoms. Most metals' empty p shells aren't projected on, so their neighbours' counts and shares take in part of that weight.", "The remaining notes are on the crystal's structure and ground state.", "r²SCAN puts the magnetic metals Cr, Fe and Co too low in energy beside many of their compounds, so one that has been made can seem unstable, most of all where that element is among its competing phases.", "r²SCAN can give a metal moments that are too large, or that the real one lacks, and can choose the wrong order."], "values": {"filled_shells": {"Cr 3d": {"electrons_per_atom": 5.0, "centre_eV": -2.76, "lower_mark_eV": -4.9, "upper_mark_eV": -0.7}, "Co 3d": {"electrons_per_atom": 7.8, "centre_eV": -2.8, "lower_mark_eV": -4.7, "upper_mark_eV": -0.9}, "Ni 3d": {"electrons_per_atom": 8.8, "centre_eV": -2.26, "lower_mark_eV": -4.1, "upper_mark_eV": -0.8}}, "states_at_the_fermi_level_per_eV_per_atom": 0.85, "mean_states_per_eV_per_atom_in_ranges_from_the_fermi_level": {"−1.5 to 0 eV": 1.26, "−0.3 to 0 eV": 0.8, "0 to 0.3 eV": 0.93, "0 to 1.5 eV": 1.15}, "shares_at_the_fermi_level_percent": {"Co 3d": 49, "Ni 3d": 24, "Cr 3d": 19, "the rest": 8}, "states_at_the_fermi_level_per_eV_per_atom_of_its_element": {"Cr 3d": 0.64, "Co 3d": 0.83, "Ni 3d": 0.83}}, "structure": {"cell": {"a": 5.016, "c": 18.314}, "sites": [["Cr", "3a", 0, 0, 0], ["Cr", "6c", 0, 0, 0.2213], ["Co", "18h", 0.1612, 0.8388, 0.5541], ["Ni", "9e", 0.5, 0, 0]], "relaxed_in": "r²SCAN", "starting_structure": "a guess, made by putting other elements into another crystal's structure, and relaxing or resizing it with learned potentials"}, "ground_state": {"method": "r²SCAN", "program": "our DFT code", "energy_above_hull_meV_per_atom": 131, "magnetic_order": "ferrimagnetic"}, "notes_on_the_results": {"notes": ["Within 1.5 eV of the Fermi level the density of states, per eV and atom and averaged over about 0.1 eV, is highest (2.05) at −1.45 eV. Within 1.5 eV of the Fermi level it is lowest (0.67) at −0.45 eV."]}, "run_times": {"this_property": ["Our DFT code, r²SCAN single point with density of states (12 atoms, 9×9×9 k-mesh, 16×16×16 k-mesh for the density of states, spin-polarised): 56 s on 16 vCPUs (AMD EPYC)."]}}